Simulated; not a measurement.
{"formula": "W2MoSe2S4", "space_group": "P-6m2", "property": "point defect", "of": {"defect": "Se vacancy"}, "method": {"name": "DD-RSH-CAM supercell at one k-point, with the atoms held where r²SCAN+rVV10 left them after a search in PBEsol, and corrected for its size", "program": "VASP 6.6.1, with our DFT code for the band gap and the permittivities, and pydefect 0.10.1 for the correction", "known_error": "Seven anion vacancies' levels were 0.2 eV from measured ones on average."}, "notes": ["Charges from +2 to −2 were calculated, in a supercell of 81 atoms whose images lie 9.6 Å apart. There, at one mean-value k-point, away from Γ, VASP relaxed nine defect structures with PBEsol, and then, with r²SCAN+rVV10, the best at each charge that the defect held. A relaxation stops, often at its first step in the second functional, once it is predicted to gain under 4 meV more in the first or 8 meV in the second, and that gain is counted. One that runs out of steps may have up to 50 meV left. The size correction (after Kumagai and Oba) uses a static permittivity of 5.1 to 14.0 by axis.", "The remaining notes are on the crystal's structure and ground state.", "The gap in r²SCAN+rVV10 is typically 20 to 30% too narrow, by our tests."], "structure": {"cell": {"a": 3.21, "c": 19.655}, "sites": [["W", "2g", 0, 0, 0.327], ["Mo", "1c", "1/3", "2/3", 0], ["Se", "2g", 0, 0, 0.086], ["S", "2h", "1/3", "2/3", 0.2481], ["S", "2h", "1/3", "2/3", 0.4058]], "relaxed_in": "r²SCAN+rVV10", "starting_structure": "a calculated one from the Alexandria database"}, "values": {"host_band_gap_eV": 1.56, "stable_charges": [0, -1], "transition_levels": [{"charges": "0/-1", "above_valence_band_eV": 1.38, "below_conduction_band_eV": 0.18}]}, "ground_state": {"method": "r²SCAN+rVV10", "program": "our DFT code", "energy_above_hull_meV_per_atom": 20, "magnetic_order": "none"}, "notes_on_the_results": {"notes": ["VASP then ran DD-RSH-CAM on three of the defect's structures and on the perfect cell, with the atoms held. Those are the states that were stable in r²SCAN or might become so, and the hybrid hasn't tested any other charge. The valence-band top is the perfect cell's highest level, moved by r²SCAN's step from its k-point to the true top, and the gap of 1.6 eV is DD-RSH-CAM's by our DFT code. These values leave out spin–orbit coupling, which narrows the ground state's gap by 0.05 eV. DD-RSH-CAM's share of exact exchange falls from 100% at short range to 9% at long range, which is the inverse of the crystal's electronic permittivity, and is half way between at 0.4 Å. Where a band edge is made of d levels whose shell isn't full, DD-RSH-CAM's gap can be far too wide: by 1 to 3 eV in the monoxides from MnO to NiO (Liu et al., 2020, J. Phys.: Condens. Matter 32, 015502). In our tests it is 0.7 eV too wide in TiO₂, whose shell is empty, and in LiCoO₂, whose cobalt has no moment, it is 6.5 eV where HSE06 gives 4.2.", "As the Fermi level rises through the gap, the defect's charge goes from 0 to −1. (0/−1) lies 1.38 eV above the valence-band top and 0.18 eV below the conduction-band bottom. No positive state was found to be stable in the gap.", "Counting from the valence-band top, the study from r²SCAN+rVV10's energies, in HSE06's gap of 1.5 eV, has (0/−1) at 1.32 eV. That puts (0/−1) 0.16 eV below HSE06's conduction-band bottom.", "At a charge of 0, its 3 nearest Mo (at first 2.51 Å away) move about 0.05 Å inwards. At a charge of −1, with one unpaired electron and 69% of the atoms' spin on two Mo, its 3 nearest Mo (at first 2.51 Å away) move by under 0.05 Å on average."]}, "run_times": {"this_property": ["Our DFT code, r²SCAN DFPT permittivity and Born charges with their ground state (9 atoms, 200 k-points, further k-points of its own for the field's response): 25 s on 16 vCPUs (AMD EPYC).", "Our DFT code, RPA@r²SCAN dielectric matrix at one q-point with its ground state (9 atoms, 9 k-points, 732 empty bands, 150 eV screening cutoff): 23 s on 16 vCPUs (Intel Xeon).", "Our DFT code, DD-RSH-CAM single point (9 atoms, 162 k-points): 38 s on 16 vCPUs (AMD EPYC).", "Our DFT code, DD-RSH-CAM's screened stand-in single point with band energies (9 atoms, 162 k-points, bands at 1 k-point): 2.7 min on 16 vCPUs (Intel Xeon).", "Our DFT code, r²SCAN single point, 2 runs (9 atoms): 16 s (98 k-points) and 18 s (288 k-points) on 4 vCPUs (AMD EPYC).", "Our DFT code, r²SCAN single point with band energies, 3 runs (9 atoms, 98 k-points): from 13 s (bands at 28 k-points) to 22 s (bands at 67 k-points) on 4 vCPUs (AMD EPYC), summing to 48 s.", "Our DFT code, HSE06 single point with band energies (9 atoms, 162 k-points, bands at 1 k-point): 62 s on 16 vCPUs (Intel Xeon).", "Our DFT code, r²SCAN single point with band energies (9 atoms, 162 k-points, bands at 4 k-points): 8 s on 4 vCPUs (Intel Xeon).", "Our DFT code, r²SCAN DFPT Γ-point phonons, permittivity and Born charges with their ground state (9 atoms, 200 k-points, further k-points of its own for the field's response): 52 s on 16 vCPUs (Intel Xeon).", "pydefect, finite-size charge corrections, 11 runs: 2 to 3 s each on 4 vCPUs, summing to 27 s.", "Its runs, timed or not, include those on the perfect crystal, and the semilocal search for the defect's structures."]}}